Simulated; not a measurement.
{"formula": "ZrO2", "space_group": "Pca2_1", "property": "point defect", "of": {"defect": "K on Zr's site"}, "method": {"name": "DD-RSH-CAM supercell at one k-point, with the atoms relaxed from where r²SCAN left them after a search in PBEsol, and corrected for its size, with r²SCAN's changes of energy in a larger supercell of 192 atoms", "program": "VASP 6.6.1, with our DFT code for the band gap and the permittivities, and pydefect 0.10.1 for the correction", "known_error": "This sort of defect wasn't checked systematically, but donors' levels deeper than 0.1 eV were 0.4 eV from measured ones on average, and anion vacancies' 0.2 eV; those tests had no larger supercell and no relaxation in the hybrid. This method failed a later check on impurities of many sorts, though it would have passed without the cases in Ge. It missed 6 of 24 measured levels, and we allowed at most a fifth. With each missed one put at a band edge, it was off by 19% of the gap on average, and a guess of mid-gap by 28%. That leaves out 82 more, which it hadn't settled or hadn't been run for. Of the 17 in hosts other than Ge it missed 3, and was off by 14%, against that guess's 25%."}, "notes": ["Charges from +3 to −3 were calculated, in a supercell of 96 atoms whose images lie 10.6 Å apart. There, at one mean-value k-point, away from Γ, VASP relaxed 81 defect structures with PBEsol, and then, with r²SCAN, the best at each charge that the defect held. A relaxation stops, often at its first step in the second functional, once it is predicted to gain under 4 meV more in the first or 8 meV in the second, and that gain is counted. One that runs out of steps may have up to 50 meV left. The size correction (after Kumagai and Oba) uses a static permittivity of 22 to 28 by axis.", "This K has no valence electron left to give once the defect's charge is −3, so at −1 and +3 the further holes are on the host's atoms. Only the nearest neighbours are listed, so longer bonds may be left out.", "The remaining notes are on the crystal's structure and ground state.", "The gap in r²SCAN is typically 20 to 30% too narrow, by our tests."], "caution": "Some of these results are doubtful; see the notes after them.", "structure": {"cell": {"a": 5.287, "b": 5.073, "c": 5.098}, "sites": [["Zr", "4a", 0.0306, 0.2336, 0], ["O", "4a", 0.1342, 0.4323, 0.3582], ["O", "4a", 0.2294, 0.9637, 0.7512]], "relaxed_in": "r²SCAN", "starting_structure": "a calculated one from the Materials Project"}, "values": {"host_band_gap_eV": 6.44, "stable_charges": null, "transition_levels": [{"charges": "+3/0", "above_valence_band_eV": null, "below_conduction_band_eV": null}, {"charges": "0/-1", "above_valence_band_eV": 1.85, "below_conduction_band_eV": 4.59}, {"charges": "-1/-3", "above_valence_band_eV": 2.37, "below_conduction_band_eV": 4.07}]}, "ground_state": {"method": "r²SCAN", "program": "our DFT code", "energy_above_hull_meV_per_atom": 17, "magnetic_order": "none"}, "notes_on_the_results": {"notes": ["VASP then relaxed the perfect cell and eight of the defect's structures in DD-RSH-CAM, on the same lattice. The perfect cell's atoms moved by up to 0.06 Å, which gained 0.17 eV, and the defect's structures were given the same moves beforehand. The valence-band top is the perfect cell's highest level, moved by r²SCAN's step from its k-point to the true top. The gap of 6.44 eV is DD-RSH-CAM's by our DFT code on r²SCAN's structure, plus the 0.04 eV by which relaxing widened it at the cell's k-point. DD-RSH-CAM's share of exact exchange falls from 100% at short range to 20% at long range, which is the inverse of the crystal's electronic permittivity, and is half way between at 0.3 Å. Where a band edge is made of d levels whose shell isn't full, DD-RSH-CAM's gap can be far too wide: by 1 to 3 eV in the monoxides from MnO to NiO (Liu et al., 2020, J. Phys.: Condens. Matter 32, 015502). In our tests it is 0.7 eV too wide in TiO₂, whose shell is empty, and in LiCoO₂, whose cobalt has no moment, it is 6.5 eV where HSE06 gives 4.2.", "The study in r²SCAN has these doubts. The closed shell at a charge of +1 came out unstable beside a stable open one, from whose structure it wasn't started. So a lower form or spin of it may have been missed, and its energy and levels aren't settled. By this method a hole also traps itself in the perfect crystal, by 0.52 eV, so no more than the rest of its depth binds it to the defect. The hybrid started only from its structures, so a level beside a charge of +1 isn't settled here either.", "With r²SCAN, VASP also relaxed the states that are stable or nearly so in a larger supercell, of 192 atoms whose images lie 14.4 Å apart, and corrected them likewise. That changed their energies by +0.08 eV at +3, +0.04 eV at +2, +0.04 eV at +1, −0.07 eV at 0, −0.04 eV at −1, −0.04 eV at −2 and −0.07 eV at −3. DD-RSH-CAM wasn't run in that cell, and its energies at those charges are given the same changes.", "As the Fermi level rises through the gap, the defect's charge seems to go from +3 to 0, then −1, then −3. (+3/0) isn't settled, and came out 1.64 eV above the valence-band top and 4.80 eV below the conduction-band bottom. It takes more than one electron at once (negative U), and there the charge +2 lies 0.54 eV higher and +1 lies 0.32 eV higher. (0/−1) lies 1.85 eV above the valence-band top and 4.59 eV below the conduction-band bottom. (−1/−3) lies 2.37 eV above the valence-band top and 4.07 eV below the conduction-band bottom. It takes more than one electron at once (negative U), and there the charge −2 lies 0.11 eV higher.", "Counting from the valence-band top, the study from r²SCAN's energies, in HSE06's gap of 5.5 eV, has (+3/0) at 0.80 eV; (0/−1) at 1.13 eV; (−1/−2) at 1.54 eV; (−2/−3) at 1.61 eV. That puts (+3/0) 4.70 eV, (0/−1) 4.37 eV, (−1/−2) 3.96 eV and (−2/−3) 3.88 eV below HSE06's conduction-band bottom. That study's energy at a charge of −2 isn't plain r²SCAN's, whose self-interaction tends to spread a carrier. The trapped hole's energy is taken from its orbital, as calculated in the same structure without that carrier. Not all of that study's levels are settled.", "At a charge of −3, it has 7 O at 2.33 to 2.57 Å, where Zr had 7 O at 2.04 to 2.32 Å. At a charge of −1, it has 8 O at 2.45 to 2.85 Å, where Zr had 7 O at 2.04 to 2.32 Å, and lies 0.4 Å off the site, and one O atom has moved 1.1 Å away from the defect's site, and two O have formed a bond of 1.45 Å. At a charge of 0, with one unpaired electron and 64% of the atoms' spin on one O, it has 8 O at 2.44 to 2.77 Å, where Zr had 7 O at 2.04 to 2.32 Å, and lies 0.4 Å off the site, and one O atom has moved 1.1 Å away from the defect's site, and two O have formed a bond of 1.45 Å. At a charge of +3, it has 9 O at 2.45 to 2.94 Å, where Zr had 7 O at 2.04 to 2.32 Å, and lies 0.6 Å off the site, and 3 O atoms have moved 1.0 to 1.3 Å off their sites, and two O have formed a bond of 1.44 Å.", "At a charge of +1 it can rearrange, but the best such structure that was found misses being stable by 0.32 eV where it comes nearest: it has 7 O at 2.36 to 2.85 Å, where Zr had 7 O at 2.04 to 2.32 Å (of which 1 O is now 3.01 Å away), and lies 0.7 Å off the site, and 2 O atoms have moved 1.2 to 1.4 Å off their sites, and two O have formed a bond of 1.44 Å.", "The defect's own relaxation in DD-RSH-CAM gained 0.25 eV at +3, 0.16 eV at +2, 0.18 eV at +1, 0.15 eV at 0, 0.11 eV at −1, 0.07 eV at −2 and 0.05 eV at −3. With self-interaction taken out, the study in r²SCAN traps a hole 1.61 eV from the valence-band top, at a charge of −2. Methods can differ by half an eV or more on such a carrier, even on one structure.", "The following capture's numbers are only for information, and aren't settled, since one of its two states isn't counted as stable. At a charge of −1 the defect can capture an electron from the conduction-band bottom, which frees 3.97 eV. Its luminescence isn't settled, since with the atoms held the charge of −2 didn't stay on the defect, so these numbers are only for information. The atoms then move, by 5.9 amu^½ Å in mass-weighted distance, and give 3.86 eV to phonons, so the emission peaks at 0.11 eV. Of that relaxation, 0.15 eV is the correction for the cell's size, mostly for the ions' polarisation beyond it. The motion and its forces are only those within the cell. By the forces that set off that motion, the phonons' mean energy is 41 meV, and so the Huang–Rhys factor is 95. That makes the band 0.93 eV wide at half its height in the cold, and 1.15 eV at 300 K. The two states' parabolas cross 0.00 eV up, which is the classical barrier to capture without light. Any error in DD-RSH-CAM's gap passes into these energies. This capture is at the level (−1/−2), 2.48 eV above the valence-band top and 3.97 eV below the conduction-band bottom. That isn't among the levels above, since the state at a charge of −2 misses being stable by 0.11 eV where it comes nearest. In that state, with one unpaired electron and 62% of the atoms' spin on one O, it has 7 O at 2.34 to 2.56 Å, where Zr had 7 O at 2.04 to 2.32 Å.", "At a charge of −1 at least one starting structure didn't settle, or rearranged the whole cell, and is left out.", "This defect has no settled list of stable charges in r²SCAN, HSE06 or DD-RSH-CAM, so the functionals aren't compared on those, or on whether it has donor or acceptor levels. Of the levels that can be compared, (0/−1) differs most: r²SCAN, HSE06 and DD-RSH-CAM put it 21%, 20% and 29% of the way up their gaps, and differ by 9% of the gap. Levels that aren't settled in r²SCAN, HSE06 or DD-RSH-CAM are left out of this comparison, and the functionals may differ more on those. These results aren't independent: each hybrid starts from r²SCAN's structures and spins and tries no other charge, and r²SCAN takes HSE06's band edges.", "Across a series of dopants on Zr's site in this crystal, r²SCAN, HSE06 and DD-RSH-CAM agree on the trend of the levels that all three give as values. Among 12 dopants, 24 pairs of those levels have the same charges and lie at least 5% of the gap apart in some functional, and all three put 24 of these pairs in the same order. That leaves out any level that one of them doesn't settle, on which they may agree less. On whether a dopant can turn positive, negative, both or neither anywhere in the gap, they agree for 9 of the 10 whose stable charges all three give.", "The remaining notes are on the crystal's structure and ground state.", "The crystal lies 17 meV per atom above another structure of this formula, a measured one (COD 2300296) in space group P2_1/c."]}, "run_times": {"this_property": ["Our DFT code, r²SCAN DFPT permittivity and Born charges with their ground state (12 atoms, 72 k-points, further k-points of its own for the field's response): 13 s on 16 vCPUs (Intel Xeon).", "Our DFT code, RPA@r²SCAN dielectric matrix at one q-point with its ground state (12 atoms, 4 k-points, 1,227 empty bands, 150 eV screening cutoff): 19 s on 16 vCPUs (AMD EPYC).", "Our DFT code, DD-RSH-CAM single point (12 atoms, 36 k-points): 30 s on 16 vCPUs (Intel Xeon).", "Our DFT code, DD-RSH-CAM's screened stand-in single point with band energies (12 atoms, 36 k-points, bands at 8 k-points): 47 s on 16 vCPUs (Intel Xeon).", "Our DFT code, r²SCAN single point (12 atoms, 72 k-points): 4 s on 4 vCPUs (AMD EPYC).", "Our DFT code, HSE06 single point with band energies (12 atoms, 36 k-points, bands at 8 k-points): 55 s on 16 vCPUs (Intel Xeon).", "Our DFT code, r²SCAN single point with band energies (12 atoms, 128 k-points, bands at 4 k-points): 6 s on 4 vCPUs (AMD EPYC).", "Our DFT code, r²SCAN DFPT Γ-point phonons, permittivity and Born charges with their ground state (12 atoms, 72 k-points, further k-points of its own for the field's response): 13 s on 16 vCPUs (AMD EPYC).", "pydefect, finite-size charge corrections, 105 runs: 2 to 4 s each on 4 vCPUs, summing to 4.3 min.", "Its runs, timed or not, include those on the perfect crystal, and the semilocal search for the defect's structures."]}}